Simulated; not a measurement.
{"material": "amorphous SiO₂/largely crystalline HfO₂ with an oxide layer of 50% Ba and 50% Po", "family": "dipole layers between amorphous silica and largely crystalline hafnia", "design": {"dopant": "Ba", "codopant": "Po", "share": 50}, "added_cations_1e14_per_cm2": {"Ba": 3.63, "Po": 3.63}, "method": "Learned potentials made this structure. NEP89 quenched the two films, and PET-MAD relaxed them, and then, with every mass set to 25 u, melted the middle of the stack at 5000 K, held it at 3200 K for 4.5 ps, cooled it to 1400 K in 9 ps and then to 100 K, and relaxed it. r²SCAN at 500 eV (PAW, Γ point, dipole correction) then relaxed it for up to 12 steps, towards 0.12 eV/Å. Atoms tagged 0 stayed where the potentials put them, and those tagged 2 moved as one body. The undoped stacks' and crystalline oxides' values were calculated beforehand in the DFT code, with the same PAW files. A threshold shift is the vacuum step of a blank, which is the same stack with a layer of HfO₂, less this stack's.", "check_against_measurements": "This method missed its check: for six elements, differences between mean shifts were 0.32 V off, where 0.25 was allowed and predicting no change gives 0.44. That supports a large change's direction, and not its size. The other quantities are unchecked. No measured shift was compared for Ba. No measured shift was compared for Po.", "limits": "There is no silicon channel, gate metal or fixed charge, and the layer was put at the interface by hand. The potentials have no explicit long-range electrostatics. PET-MAD's energies favour large dipoles more than r²SCAN's do, so it probably exaggerates differences between layers. The slab's free faces can set its gap. The melt's height is fixed by an assumed volume for each oxide, which the added thickness mostly repeats.", "note": "This is one small glass. Its step scatters from glass to glass by 0.6 to 1.2 V, depending on the layer, so only the mean of many is a prediction. A state's shares are as the DFT code divides it among the atoms, and another division would give other shares.", "zero_of_the_shifts": "The blank only adds HfO₂ to HfO₂, which should shift nothing, yet its vacuum step lies 0.26 ± 0.05 V from that of the stack with no layer, for an unknown cause. So the zero of these shifts is unsure by about that much, and those from the blank were mostly more negative than the measured ones.", "threshold_shift_of_all_cells_V": {"mean": -1.152, "standard_error": 0.073, "cells": 127, "mean_from_the_stack_with_no_layer": -0.888}, "r2SCAN": {"vacuum_step_hafnia_less_silica_eV": -0.891, "slab_gap_eV": 3.304, "highest_filled_state_shares": {"Si": 0.0, "O": 0.95, "Hf": 0.04, "Ba": 0.0, "Po": 0.0}, "lowest_empty_state_shares": {"Si": 0.02, "O": 0.45, "Hf": 0.01, "Ba": 0.03, "Po": 0.5}, "threshold_shift_V": -1.131, "largest_force_left_eV_per_angstrom": 0.096, "dopants": {"Ba": {"effective_coordination_number": 4.81, "oxygen_bond_angstrom": 2.652, "share_of_its_oxygens_on_Si": 0.5, "share_of_its_oxygens_on_Hf": 0.4}, "Po": {"effective_coordination_number": 3.74, "oxygen_bond_angstrom": 2.092, "share_of_its_oxygens_on_Si": 0.6, "share_of_its_oxygens_on_Hf": 0.13}}, "Si_O_Si_bridges": 40, "oxygens_on_one_Si": 16, "O_O_bonds": 0}, "structure_from_the_learned_potentials": {"cell_angstrom": [10.5, 10.5, 30.0], "elements": "Si O O Si O O Si O O O O O O O O O O O Si Si O Si O O O O Si Si O O Si O O Si Si O Si O Si Si O O O O Si Si O O O O O O O Si Si O O O Si Si Si O O Si O O O Si O O O Si O Hf Hf O Hf O O O Hf O O Hf O O O O O O Hf Hf Hf O O O O Hf O Hf Hf O O Hf Hf O O Hf O Hf Hf O Hf O Hf O Hf O O O O O Hf O O Hf O O O Hf O O O O O O O O O O O Hf O Hf O Ba Po Po Po O O O Ba O O Po Ba O O O Ba O O O", "tags": "11011001011100100110111101100100010001010000011110010010001101101000101011122212211221222112121122221112122112222112111122112212112121122122111211111111111111111111", "positions_angstrom": [[3.816, 9.905, 11.685], [3.215, 6.484, 10.12], [6.627, 9.704, 5.612], [1.026, 0.5, 11.358], [6.841, 8.782, 13.107], [6.718, 4.893, 7.806], [4.509, 2.993, 8.519], [5.881, 2.887, 9.36], [7.6, 8.615, 7.904], [3.358, 9.844, 14.832], [6.13, 6.363, 12.451], [7.764, 10.448, 10.139], [5.556, 5.339, 5.469], [1.045, 4.351, 6.13], [4.182, 9.939, 10.126], [8.348, 3.036, 8.47], [1.243, 9.675, 5.743], [7.404, 4.74, 10.341], [1.795, 6.18, 10.882], [0.204, 8.68, 6.52], [2.77, 5.721, 18.764], [10.154, 8.326, 15.741], [4.32, 0.62, 12.629], [0.817, 7.39, 10.401], [4.457, 6.346, 7.589], [10.312, 0.783, 12.437], [6.336, 9.713, 17.291], [7.862, 9.688, 6.689], [9.864, 2.401, 6.433], [1.162, 4.696, 10.559], [4.021, 10.445, 8.629], [7.293, 3.114, 6.021], [2.915, 6.08, 5.496], [0.686, 3.16, 10.109], [3.371, 5.82, 8.651], [4.822, 3.277, 6.94], [7.117, 3.914, 9.05], [0.29, 10.075, 10.268], [1.555, 5.878, 6.385], [5.99, 7.882, 12.047], [3.652, 4.265, 9.069], [3.831, 10.454, 5.509], [1.917, 5.953, 7.967], [3.85, 1.557, 8.718], [6.113, 4.17, 6.468], [3.54, 0.777, 14.112], [6.482, 8.159, 10.494], [8.044, 2.142, 18.997], [9.026, 8.541, 14.55], [1.891, 1.73, 6.362], [5.171, 9.845, 7.647], [1.584, 1.893, 10.719], [8.015, 0.734, 7.178], [0.844, 2.901, 6.866], [7.66, 9.425, 14.347], [9.223, 9.119, 6.011], [2.683, 10.059, 7.794], [0.941, 3.118, 8.48], [0.016, 8.61, 9.676], [7.622, 8.931, 9.592], [2.395, 0.167, 6.307], [1.986, 6.187, 12.476], [0.742, 7.224, 15.093], [8.362, 2.306, 6.999], [2.193, 9.957, 11.862], [4.749, 7.971, 5.59], [0.517, 7.113, 6.128], [4.431, 6.442, 5.975], [9.005, 8.106, 9.995], [0.293, 8.938, 8.127], [9.741, 2.981, 10.812], [5.069, 9.499, 6.048], [7.64, 2.459, 16.253], [6.507, 2.129, 20.389], [9.161, 0.433, 19.3], [3.805, 9.125, 22.711], [4.923, 7.377, 23.0], [6.288, 0.374, 24.473], [2.32, 0.358, 20.05], [3.804, 5.631, 22.712], [4.92, 0.376, 22.998], [10.487, 7.197, 20.731], [5.378, 8.759, 18.33], [7.586, 9.12, 24.101], [3.805, 2.128, 22.71], [9.483, 7.513, 16.972], [9.056, 5.623, 22.712], [6.332, 2.12, 22.514], [8.73, 0.37, 24.523], [10.152, 3.365, 14.808], [3.883, 7.363, 19.23], [2.338, 9.124, 24.105], [1.387, 5.577, 20.372], [3.481, 3.878, 24.524], [1.332, 2.017, 16.505], [5.179, 3.884, 20.883], [8.73, 3.868, 24.522], [4.92, 3.879, 22.998], [8.735, 7.372, 24.529], [7.583, 2.119, 24.099], [5.483, 2.54, 16.511], [10.186, 9.135, 19.065], [2.425, 8.578, 18.648], [2.335, 2.126, 24.1], [1.322, 9.051, 20.311], [1.039, 3.876, 24.474], [9.057, 9.12, 22.711], [9.348, 7.158, 18.933], [5.504, 0.554, 17.055], [10.174, 7.372, 23.003], [10.17, 3.871, 22.999], [1.086, 9.115, 22.521], [7.585, 5.621, 24.101], [10.498, 2.09, 18.981], [6.457, 9.267, 20.317], [3.487, 7.378, 24.531], [1.319, 1.981, 20.472], [7.776, 3.227, 13.065], [5.267, 0.39, 20.782], [5.221, 7.525, 20.83], [6.334, 9.118, 22.517], [6.293, 7.372, 24.474], [4.12, 4.074, 19.055], [0.086, 5.416, 18.788], [6.289, 3.875, 24.472], [2.335, 5.627, 24.104], [2.459, 3.642, 20.184], [1.082, 2.12, 22.516], [7.71, 3.908, 20.772], [9.162, 3.802, 19.379], [6.333, 5.622, 22.516], [3.787, 3.5, 17.166], [1.083, 5.62, 22.518], [10.473, 3.91, 20.918], [8.08, 5.467, 18.826], [3.481, 0.378, 24.523], [9.055, 2.119, 22.708], [4.415, 1.851, 14.925], [1.044, 7.371, 24.479], [1.039, 0.376, 24.474], [7.787, 0.296, 20.737], [6.688, 5.713, 20.373], [7.722, 7.561, 20.183], [10.171, 0.37, 22.999], [10.432, 0.368, 20.936], [1.611, 4.721, 16.372], [2.469, 7.7, 13.985], [8.386, 1.424, 11.872], [8.05, 3.932, 14.982], [3.402, 6.232, 14.871], [5.949, 4.112, 15.244], [0.399, 9.711, 16.08], [2.869, 0.177, 17.376], [2.532, 7.305, 20.783], [6.878, 9.275, 15.8], [0.297, 1.354, 14.984], [8.829, 5.741, 11.78], [5.546, 2.646, 18.682], [5.293, 5.742, 18.933], [2.061, 1.467, 13.795], [4.732, 4.42, 13.049], [8.023, 0.44, 13.837], [7.567, 9.832, 18.377], [4.412, 8.464, 12.186]]}, "structure_after_r2SCAN": {"cell_angstrom": [10.5, 10.5, 30.0], "elements": "Si O O Si O O Si O O O O O O O O O O O Si Si O Si O O O O Si Si O O Si O O Si Si O Si O Si Si O O O O Si Si O O O O O O O Si Si O O O Si Si Si O O Si O O O Si O O O Si O Hf Hf O Hf O O O Hf O O Hf O O O O O O Hf Hf Hf O O O O Hf O Hf Hf O O Hf Hf O O Hf O Hf Hf O Hf O Hf O Hf O O O O O Hf O O Hf O O O Hf O O O O O O O O O O O Hf O Hf O Ba Po Po Po O O O Ba O O Po Ba O O O Ba O O O", "tags": "11011001011100100110111101100100010001010000011110010010001101101000101011122212211221222112121122221112122112222112111122112212112121122122111211111111111111111111", "positions_angstrom": [[4.027, 10.032, 11.664], [3.29, 6.53, 10.101], [6.627, 9.704, 5.612], [1.205, 0.552, 11.346], [7.24, 8.86, 12.99], [6.718, 4.893, 7.806], [4.509, 2.993, 8.519], [5.884, 2.88, 9.34], [7.6, 8.615, 7.904], [3.591, 10.117, 14.619], [6.368, 6.487, 12.439], [7.919, 10.519, 10.098], [5.556, 5.339, 5.469], [1.045, 4.351, 6.13], [4.241, 9.897, 10.09], [8.348, 3.036, 8.47], [1.243, 9.675, 5.743], [7.386, 4.669, 10.388], [1.902, 6.228, 10.914], [0.204, 8.68, 6.52], [3.482, 5.946, 18.582], [10.536, 8.69, 15.64], [4.595, 0.832, 12.432], [0.872, 7.376, 10.392], [4.457, 6.346, 7.589], [10.493, 0.868, 12.395], [6.933, 9.916, 17.142], [7.862, 9.688, 6.689], [9.864, 2.401, 6.433], [1.304, 4.73, 10.586], [4.021, 10.445, 8.629], [7.293, 3.114, 6.021], [2.915, 6.08, 5.496], [0.825, 3.203, 10.104], [3.371, 5.82, 8.651], [4.822, 3.277, 6.94], [7.117, 3.914, 9.05], [0.507, 10.063, 10.285], [1.555, 5.878, 6.385], [6.242, 8.004, 12.036], [3.652, 4.265, 9.069], [3.831, 10.454, 5.509], [1.917, 5.953, 7.967], [3.85, 1.557, 8.718], [6.113, 4.17, 6.468], [3.856, 1.06, 13.933], [6.585, 8.243, 10.454], [8.774, 2.377, 18.796], [9.499, 8.803, 14.35], [1.891, 1.73, 6.362], [5.171, 9.845, 7.647], [1.733, 1.942, 10.679], [8.015, 0.734, 7.178], [0.844, 2.901, 6.866], [8.052, 9.563, 14.205], [9.223, 9.119, 6.011], [2.683, 10.059, 7.794], [0.941, 3.118, 8.48], [0.108, 8.632, 9.687], [7.718, 9.016, 9.566], [2.395, 0.167, 6.307], [2.13, 6.337, 12.494], [1.234, 7.635, 15.155], [8.362, 2.306, 6.999], [2.406, 10.08, 11.917], [4.749, 7.971, 5.59], [0.517, 7.113, 6.128], [4.431, 6.442, 5.975], [9.088, 8.171, 10.0], [0.293, 8.938, 8.127], [9.871, 3.045, 10.766], [5.069, 9.499, 6.048], [8.197, 2.734, 16.113], [7.246, 2.359, 20.17], [9.887, 0.659, 19.079], [4.59, 9.363, 22.502], [5.707, 7.614, 22.791], [7.072, 0.611, 24.264], [3.058, 0.596, 19.826], [4.588, 5.868, 22.503], [5.705, 0.613, 22.789], [11.233, 7.445, 20.534], [6.046, 8.972, 18.2], [8.371, 9.357, 23.892], [4.59, 2.365, 22.501], [9.847, 7.854, 16.835], [9.84, 5.86, 22.503], [7.116, 2.357, 22.305], [9.515, 0.607, 24.314], [10.616, 3.766, 14.816], [4.594, 7.587, 19.053], [3.122, 9.361, 23.896], [2.111, 5.82, 20.178], [4.266, 4.115, 24.315], [1.899, 2.29, 16.309], [5.943, 4.127, 20.661], [9.515, 4.106, 24.313], [5.704, 4.116, 22.789], [9.52, 7.609, 24.32], [8.367, 2.356, 23.89], [6.015, 2.709, 16.326], [10.905, 9.359, 18.86], [3.115, 8.782, 18.433], [3.119, 2.363, 23.891], [2.047, 9.287, 20.114], [1.823, 4.114, 24.265], [9.841, 9.357, 22.502], [10.03, 7.403, 18.766], [6.062, 0.724, 16.835], [10.959, 7.609, 22.794], [10.955, 4.108, 22.79], [1.87, 9.352, 22.312], [8.37, 5.858, 23.892], [11.231, 2.32, 18.775], [7.184, 9.504, 20.137], [4.271, 7.616, 24.322], [2.054, 2.212, 20.266], [8.286, 3.379, 13.03], [6.016, 0.633, 20.573], [5.968, 7.741, 20.636], [7.118, 9.355, 22.308], [7.078, 7.609, 24.265], [4.833, 4.301, 18.874], [0.794, 5.68, 18.577], [7.073, 4.112, 24.263], [3.119, 5.864, 23.895], [3.197, 3.875, 20.012], [1.866, 2.357, 22.307], [8.458, 4.136, 20.576], [9.88, 4.035, 19.183], [7.117, 5.859, 22.307], [4.356, 3.652, 17.035], [1.868, 5.857, 22.309], [11.224, 4.156, 20.7], [8.784, 5.686, 18.629], [4.265, 0.615, 24.314], [9.839, 2.356, 22.499], [4.824, 2.051, 14.748], [1.828, 7.608, 24.27], [1.824, 0.613, 24.264], [8.542, 0.513, 20.525], [7.4, 5.931, 20.162], [8.446, 7.797, 19.988], [10.955, 0.608, 22.79], [11.182, 0.599, 20.715], [2.192, 4.972, 16.312], [2.812, 7.907, 13.878], [8.592, 1.572, 11.845], [8.502, 4.243, 14.892], [3.818, 6.5, 14.743], [6.399, 4.297, 15.07], [0.63, 10.151, 15.995], [3.411, 0.403, 17.168], [3.272, 7.554, 20.601], [7.341, 9.34, 15.667], [0.727, 1.731, 14.885], [8.97, 5.808, 11.596], [6.256, 2.873, 18.456], [6.002, 5.97, 18.72], [2.422, 1.828, 13.604], [4.982, 4.538, 13.024], [8.214, 0.613, 13.741], [8.203, 10.131, 18.159], [4.7, 8.653, 12.246]]}, "run_times": ["melt and quench of 2 cells with the learned potential PET-MAD, 64 runs (164 atoms): 2,503 to 6,316 s each on 4 vCPUs (AMD EPYC, Intel Xeon).", "r²SCAN relaxation, 127 runs (164 atoms): 469 to 2,619 s each on 16 vCPUs (AMD EPYC, Intel Xeon).", "HSE06 single point, 4 runs (164 atoms): 750 to 1,124 s each on 16 vCPUs (AMD EPYC, Intel Xeon)."]}